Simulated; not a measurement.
{"formula": "SrAg2SnSi", "space_group": "I4mm", "property": "optical response and colour of a metal", "method": {"name": "r²SCAN", "program": "dft", "known_error": "In our tests on 21 metals, its reflectance near 633 nm missed the measured one by 4 percentage points in the median, but by 19 to 28 in copper, TiN and AuAl₂, and in an earlier test by 38 in VN."}, "notes": ["The spectrum is that of independent particles, without local fields or spin–orbit coupling. The free electrons' damping isn't calculated, but taken as 0.1 eV. The transitions between bands are smeared by 0.1 eV, and their lifetimes, which would smooth peaks and dips, are left out.", "A reflectance is a flat surface's at normal incidence, and the colour is that of its mirror reflection in daylight. They and ε are means over polarisations. The film is free-standing and has that mean ε, and the sunlight is AM1.5G. The sphere is far smaller than the wavelength, and a value for a range is a mean over photon energy. The dip is the lowest clear local minimum from 390 to 750 nm, and its place is only rough.", "r²SCAN puts the filled d bands of Ag too high, so any transitions from them begin too low, in a true metal by some tenths of an eV.", "The lowest plasmon is taken as the first energy at which ε₁ rises through zero with an ε₂ under 2, or under 5 if that zero is sharp. The strongest peak of energy loss can lie far higher. Over 8 eV ε₁ often grazes zero, so the plasmon can be many eV wide, and another zero could have counted. Its energy hasn't been tested against measurement."], "structure": {"cell": {"a": 4.526, "c": 11.129}, "sites": [["Sr", "2a", 0, 0, 0], ["Ag", "4b", 0, 0.5, 0.2322], ["Sn", "2a", 0, 0, 0.3827], ["Si", "2a", 0, 0, 0.6165]], "relaxed_in": "r²SCAN", "starting_structure": "a calculated one from the Open Quantum Materials Database"}, "values": {"unscreened_plasma_energy_of_free_electrons_eV": 5.26, "least_unscreened_plasma_energy_over_polarisations_eV": 4.86, "polarisation_of_plasmon_and_onset": "along c", "lowest_plasmon_eV": 12.2, "interband_onset_eV": null, "reflectance_percent": {"450 nm": 45, "550 nm": 42, "633 nm": 35, "650 nm": 34}, "permittivity_at_633_nm": {"ε1": 3.5, "ε2": 8.6}, "dip_in_reflectance": {"wavelength_nm": 660, "reflectance_percent": 34}, "interband_ε2": {"0.5 eV": 27, "0.75 eV": 20, "1 eV": 14, "1.25 eV": 11, "1.5 eV": 8.8, "2 eV": 8.9, "3 eV": 13, "5 eV": 6.4}, "colour_CIELAB": {"L*": 70, "a*": -2, "b*": -5, "C*": 5}, "sunlight_absorbed_by_an_opaque_piece_percent": 47, "daylight_through_a_10_nm_film_percent": 38, "width_of_hyperbolic_range_eV": 0.0, "absorption_of_a_small_sphere_in_water_um2_per_um3": {"400 to 700 nm": 17, "700 to 1350 nm": 11}, "mean_interband_ε2_from_800_to_2500_nm": 15}, "ground_state": {"method": "r²SCAN", "program": "dft", "energy_above_hull_meV_per_atom": 26, "magnetic_order": "none"}, "notes_on_the_results": {"notes": ["The free electrons' plasma energy is 5.26 eV (4.9 across c and 6.0 along c). The plasmon is given for light polarised along c, where the crystal conducts best. With the transitions between bands, the lowest plasmon lies at 12.20 eV, where that polarisation's ε₁ rises through zero and ε₂, with the free electrons' part, is 0.80.", "Up to 8 eV, the mean ε₂ of the transitions between bands has local peaks of 30 at 0.4 eV, 14 at 2.9 eV and 12 at 4.1 eV. For light polarised along c, the ε₂ of the transitions between bands is already over 1 at 0.3 eV, the lowest energy that is looked at, so no onset is given. A clear window, in which it stays under 1 just above the plasmon, is looked for only where the plasmon lies under 5 eV.", "At 633 nm, by axis, ε is 5.5 + 6.6i across c and −0.43 + 13i along c. Depending on the polarisation, it reflects 29% across c and 47% along c, a contrast of 18 points.", "Between 0.5 and 5 eV, a small sphere of it in water absorbs with its most prominent peak at 1.74 eV, where its cross-section for each volume is 18 μm² per μm³ and ε is −5.6 + 9.1i for the polarisation that absorbs most. By 5 eV that cross-section has risen further, to 85. The sphere's plasmon needs ε₁ near −3.5 and a small ε₂.", "From 1.64 eV to 3.04 eV, ε₁ is negative for one polarisation and positive for another, and that is the widest of several such stretches. But to count as hyperbolic it has to be larger in size than ε₂ in both, and no such range is 0.05 eV wide. Within that stretch it comes nearest at 1.80 eV, where ε is 2.4 + 6.3i across c and −3.5 + 9.4i along c."]}, "run_times": {"this_property": ["r²SCAN single point with independent-particle optics (5 atoms, 512 k-points, 72 bands, k·p interpolation between the k-points): 66 s on 4 vCPUs (AMD EPYC)."]}}